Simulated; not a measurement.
{"formula": "Rb3AuSn4", "space_group": "Pmmn", "property": "infrared spectrum", "method": {"name": "r²SCAN, from the harmonic vibrations at Γ and the Born charges", "program": "dft", "known_error": "In our tests of r²SCAN on 200 measured infrared and Raman lines of 41 crystals, half of the frequencies were within 1.6% and nine in ten within 7%, soft ones worst, but no intensity was compared with a measurement."}, "notes": ["By symmetry, the optical modes are 8Ag + 3B1g + 6B2g + 7B3g, seen in Raman spectra alone; 7B1u + 6B2u + 5B3u, seen in infrared spectra alone; and 3Au, seen in neither.", "The lines are at their harmonic, transverse frequencies. Stability away from Γ wasn't calculated. Intensities are areas, averaged over directions and for a mole of the formula as it's written. A relative one has the largest as 100, and is null where symmetry forbids the line. Brackets give the direction of the field that is absorbed. Only the main shares of the kinetic energy are given.", "The values leave out spin–orbit coupling.", "The remaining notes are on the crystal's structure and ground state.", "In an intermetallic compound, boride, carbide or silicide of a transition metal, the gap in r²SCAN can be too wide as well as too narrow."], "caution": "Some of these results are doubtful; see the notes after them.", "structure": {"origin_choice": 2, "cell": {"a": 7.263, "b": 13.219, "c": 6.625}, "sites": [["Rb", "2a", 0.25, 0.25, 0.0577], ["Rb", "4e", 0.25, 0.0075, 0.669], ["Au", "2b", 0.25, 0.75, 0.8137], ["Sn", "4e", 0.25, 0.6328, 0.1658], ["Sn", "4f", 0.5358, 0.25, 0.5394]], "relaxed_in": "r²SCAN", "starting_structure": "a calculated one from the Materials Project"}, "values": {"infrared_active_lines": 18, "strongest_line_cm-1": 66, "its_intensity_km_per_mol": 68.7, "total_intensity_km_per_mol": 262, "highest_polar_longitudinal_frequency_cm-1": 183, "lines": [{"frequency_cm-1": 20, "symmetry": "B2g", "relative_intensity": null, "raman_active": true, "kinetic_energy": "Sn 52%, Au 34%"}, {"frequency_cm-1": 23, "symmetry": "Ag", "relative_intensity": null, "raman_active": true, "kinetic_energy": "Sn 59%, Au 28%"}, {"frequency_cm-1": 27, "symmetry": "B3g", "relative_intensity": null, "raman_active": true, "kinetic_energy": "Rb 85%"}, {"frequency_cm-1": 31, "symmetry": "B2u (∥ b)", "relative_intensity": 29, "raman_active": false, "kinetic_energy": "Rb 89%"}, {"frequency_cm-1": 31, "symmetry": "Au", "relative_intensity": null, "raman_active": false, "kinetic_energy": "Sn 98%"}, {"frequency_cm-1": 33, "symmetry": "B1g", "relative_intensity": null, "raman_active": true, "kinetic_energy": "Sn 99%"}, {"frequency_cm-1": 39, "symmetry": "B3g", "relative_intensity": null, "raman_active": true, "kinetic_energy": "Au 45%, Sn 32%, Rb 23%"}, {"frequency_cm-1": 41, "symmetry": "B3u (∥ a)", "relative_intensity": 14, "raman_active": false, "kinetic_energy": "Rb 49%, Au 42%"}, {"frequency_cm-1": 42, "symmetry": "Au", "relative_intensity": null, "raman_active": false, "kinetic_energy": "Rb 97%"}, {"frequency_cm-1": 44, "symmetry": "B2g", "relative_intensity": null, "raman_active": true, "kinetic_energy": "Sn 51%, Au 42%"}, {"frequency_cm-1": 48, "symmetry": "B3u (∥ a)", "relative_intensity": 3, "raman_active": false, "kinetic_energy": "Sn 47%, Rb 38%"}, {"frequency_cm-1": 53, "symmetry": "B2u (∥ b)", "relative_intensity": 2, "raman_active": false, "kinetic_energy": "Rb 56%, Sn 28%, Au 17%"}, {"frequency_cm-1": 55, "symmetry": "B3g", "relative_intensity": null, "raman_active": true, "kinetic_energy": "Sn 68%, Au 19%"}, {"frequency_cm-1": 57, "symmetry": "Ag", "relative_intensity": null, "raman_active": true, "kinetic_energy": "Rb 99%"}, {"frequency_cm-1": 57, "symmetry": "B2u (∥ b)", "relative_intensity": 0, "raman_active": false, "kinetic_energy": "Rb 38%, Au 37%, Sn 25%"}, {"frequency_cm-1": 59, "symmetry": "B2g", "relative_intensity": null, "raman_active": true, "kinetic_energy": "Rb 93%"}, {"frequency_cm-1": 59, "symmetry": "B1g", "relative_intensity": null, "raman_active": true, "kinetic_energy": "Rb 95%"}, {"frequency_cm-1": 60, "symmetry": "B3g", "relative_intensity": null, "raman_active": true, "kinetic_energy": "Rb 83%, Sn 16%"}, {"frequency_cm-1": 62, "symmetry": "B1u (∥ c)", "relative_intensity": 33, "raman_active": false, "kinetic_energy": "Rb 73%, Au 17%"}, {"frequency_cm-1": 64, "symmetry": "B1u (∥ c)", "relative_intensity": 13, "raman_active": false, "kinetic_energy": "Rb 94%"}, {"frequency_cm-1": 66, "symmetry": "B3u (∥ a)", "relative_intensity": 100, "raman_active": false, "kinetic_energy": "Rb 82%, Sn 16%"}, {"frequency_cm-1": 66, "symmetry": "Ag", "relative_intensity": null, "raman_active": true, "kinetic_energy": "Rb 82%"}, {"frequency_cm-1": 69, "symmetry": "B2g", "relative_intensity": null, "raman_active": true, "kinetic_energy": "Rb 85%"}, {"frequency_cm-1": 76, "symmetry": "Ag", "relative_intensity": null, "raman_active": true, "kinetic_energy": "Rb 94%"}, {"frequency_cm-1": 78, "symmetry": "B3g", "relative_intensity": null, "raman_active": true, "kinetic_energy": "Rb 88%"}, {"frequency_cm-1": 84, "symmetry": "B2u (∥ b)", "relative_intensity": 89, "raman_active": false, "kinetic_energy": "Rb 74%, Sn 26%"}, {"frequency_cm-1": 87, "symmetry": "B1u (∥ c)", "relative_intensity": 5, "raman_active": false, "kinetic_energy": "Rb 94%"}, {"frequency_cm-1": 90, "symmetry": "B2g", "relative_intensity": null, "raman_active": true, "kinetic_energy": "Sn 78%, Au 20%"}, {"frequency_cm-1": 91, "symmetry": "B3u (∥ a)", "relative_intensity": 6, "raman_active": false, "kinetic_energy": "Sn 78%, Au 20%"}, {"frequency_cm-1": 95, "symmetry": "B3g", "relative_intensity": null, "raman_active": true, "kinetic_energy": "Sn 71%, Au 23%"}, {"frequency_cm-1": 97, "symmetry": "B2u (∥ b)", "relative_intensity": 2, "raman_active": false, "kinetic_energy": "Sn 64%, Au 22%"}, {"frequency_cm-1": 98, "symmetry": "B1u (∥ c)", "relative_intensity": 79, "raman_active": false, "kinetic_energy": "Sn 60%, Au 31%"}, {"frequency_cm-1": 98, "symmetry": "Ag", "relative_intensity": null, "raman_active": true, "kinetic_energy": "Sn 62%, Au 31%"}, {"frequency_cm-1": 115, "symmetry": "Au", "relative_intensity": null, "raman_active": false, "kinetic_energy": "Sn 100%"}, {"frequency_cm-1": 117, "symmetry": "B1g", "relative_intensity": null, "raman_active": true, "kinetic_energy": "Sn 96%"}, {"frequency_cm-1": 137, "symmetry": "B1u (∥ c)", "relative_intensity": 0, "raman_active": false, "kinetic_energy": "Sn 99%"}, {"frequency_cm-1": 138, "symmetry": "Ag", "relative_intensity": null, "raman_active": true, "kinetic_energy": "Sn 97%"}, {"frequency_cm-1": 140, "symmetry": "B3u (∥ a)", "relative_intensity": 0, "raman_active": false, "kinetic_energy": "Sn 100%"}, {"frequency_cm-1": 140, "symmetry": "B2g", "relative_intensity": null, "raman_active": true, "kinetic_energy": "Sn 100%"}, {"frequency_cm-1": 143, "symmetry": "B2u (∥ b)", "relative_intensity": 0, "raman_active": false, "kinetic_energy": "Sn 99%"}, {"frequency_cm-1": 143, "symmetry": "B3g", "relative_intensity": null, "raman_active": true, "kinetic_energy": "Sn 98%"}, {"frequency_cm-1": 150, "symmetry": "B1u (∥ c)", "relative_intensity": 6, "raman_active": false, "kinetic_energy": "Sn 73%, Au 26%"}, {"frequency_cm-1": 150, "symmetry": "Ag", "relative_intensity": null, "raman_active": true, "kinetic_energy": "Sn 73%, Au 26%"}, {"frequency_cm-1": 183, "symmetry": "Ag", "relative_intensity": null, "raman_active": true, "kinetic_energy": "Sn 100%"}, {"frequency_cm-1": 183, "symmetry": "B1u (∥ c)", "relative_intensity": 1, "raman_active": false, "kinetic_energy": "Sn 99%"}]}, "ground_state": {"method": "r²SCAN", "program": "dft", "energy_above_hull_meV_per_atom": 0, "magnetic_order": "none"}, "notes_on_the_results": {"notes": ["The second strongest line, at 84 cm⁻¹, is 89% as strong as the strongest, so a small error could make them change places.", "The Born charges, as means over directions and each element's atoms, are 1.19 for Rb, −0.05 for Au and −0.88 for Sn. A line's dipole needn't follow from the mean Born charges, since their principal values run from 0.81 to 1.83 for Rb, from −0.76 to 1.25 for Au and from −1.28 to −0.48 for Sn.", "The lowest vibration at Γ, at 20 cm⁻¹, is too near zero to tell whether the crystal would distort."]}, "run_times": {"this_property": ["r²SCAN DFPT Γ-point phonons, permittivity and Born charges with their ground state (16 atoms, 48 k-points, 168-point k-mesh for the density and further k-points of its own for the field's response): 8.2 min on 16 vCPUs (Intel Xeon)."]}}